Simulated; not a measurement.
{"formula": "Mg16AgZn12", "space_group": "Cm", "property": "Bader charges", "method": {"name": "r²SCAN, with Bader's analysis of the density", "program": "our DFT code", "known_error": "In our tests on over 100 crystals, our DFT code's and VASP's mean charges of an element differed by 0.01 e in the median, and by about 0.3 e at most, in perchlorates, where our DFT code's match a calculation with all the electrons."}, "notes": ["Sites are numbered by element in the order of the structure's list, and are given only where an element's atoms differ by 0.05 e or more.", "A Bader charge is not an oxidation state: in a salt it's usually smaller, and in an alloy it also counts how the atoms share the space.", "Our own script averages the atoms' charges, and gives any maximum of the density on a bond between two like atoms of a non-metal or metalloid to those atoms.", "Electrons between the atoms, as in an electride, count as an atom's unless the density has a maximum there."], "values": {"mean_charges_e": {"Mg": 1.43, "Ag": -2.01, "Zn": -1.73}, "charges_of_unlike_sites_e": {"Mg1": 1.55, "Mg2": 1.48, "Mg3": 1.42, "Mg4": 1.31, "Mg5": 1.39, "Mg6": 1.45, "Mg7": 1.42, "Mg8": 1.48, "Mg9": 1.39, "Mg10": 1.39, "Zn1": -1.23, "Zn2": -1.82, "Zn3": -1.81, "Zn4": -1.46, "Zn5": -1.78, "Zn6": -1.68, "Zn7": -2.15}, "mean_basin_volumes_Å3": {"Mg": 7.6, "Ag": 33.7, "Zn": 30.5}}, "structure": {"cell": {"a": 10.166, "b": 14.025, "c": 8.831, "beta": 124.13}, "sites": [["Mg", "2a", 0, 0, 0], ["Mg", "2a", 0.0378, 0, 0.6767], ["Mg", "2a", 0.329, 0, 0.3382], ["Mg", "2a", 0.6127, 0, 0.3165], ["Mg", "4b", 0.023, 0.3009, 0.328], ["Mg", "4b", 0.0396, 0.373, 0.0025], ["Mg", "4b", 0.2108, 0.1923, 0.6896], ["Mg", "4b", 0.3256, 0.3201, 1.0059], ["Mg", "4b", 0.3477, 0.3427, 0.4114], ["Mg", "4b", 0.4617, 0.1547, 0.6157], ["Ag", "2a", 0.3263, 0, 0.6848], ["Zn", "2a", 0.6527, 0, 0.8342], ["Zn", "2a", 0.8154, 0, 0.1848], ["Zn", "4b", 0.0123, 0.1877, 0.8309], ["Zn", "4b", 0.0869, 0.0937, 0.3625], ["Zn", "4b", 0.1835, 0.188, 0.1929], ["Zn", "4b", 0.2816, 0.0924, 1.0184], ["Zn", "4b", 0.2495, 0.4033, 0.6534]], "relaxed_in": "r²SCAN", "starting_structure": "a calculated one from the Alexandria database"}, "ground_state": {"method": "r²SCAN", "program": "our DFT code", "energy_above_hull_meV_per_atom": 38, "magnetic_order": "none"}, "run_times": {"this_property": ["Our DFT code, r²SCAN single point with Bader charges (29 atoms, 180 k-points): 2.1 min on 16 vCPUs (Intel Xeon)."]}}